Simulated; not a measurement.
{"formula": "Li3Y3PuSe8", "space_group": "R-3m", "property": "Bader charges", "method": {"name": "r²SCAN+rVV10, with Bader's analysis of the density", "program": "our DFT code", "known_error": "In our tests on over 100 crystals, our DFT code's and VASP's mean charges of an element differed by 0.01 e in the median, and by about 0.3 e at most, in perchlorates, where our DFT code's match a calculation with all the electrons."}, "notes": ["Sites are numbered by element in the order of the structure's list, and are given only where an element's atoms differ by 0.05 e or more.", "A Bader charge is not an oxidation state: in a salt it's usually smaller, and in an alloy it also counts how the atoms share the space.", "Our own script averages the atoms' charges, and gives any maximum of the density on a bond between two like atoms of a non-metal or metalloid to those atoms.", "The values leave out spin–orbit coupling.", "The remaining notes are on the crystal's structure and ground state.", "A partly filled 5f shell has several states in r²SCAN, and a calculation can end in one that is up to 0.1 eV per atom above the lowest, with another gap and another ranking of the magnetic orders.", "r²SCAN puts the filled 5f levels of plutonium too high and the empty ones too low, so the real gap may be much wider than r²SCAN's.", "The ground state's band edges weren't searched for again with spin–orbit coupling, so its gap with that may be too wide. The ground state's two gaps alone don't show whether spin–orbit coupling has inverted the bands.", "With spin–orbit coupling a gap in r²SCAN+rVV10 is usually too narrow, unless the bands are inverted, so it needn't be nearer the real one than the gap without.", "r²SCAN+rVV10 can choose the wrong magnetic order, or give one to a crystal that really has none."], "caution": "The crystal's structure or ground state is in some doubt; see the notes after the results.", "structure": {"cell": {"a": 8.137, "c": 19.179}, "sites": [["Li", "9d", 0.5, 0, 0.5], ["Y", "9e", 0.5, 0, 0], ["Pu", "3a", 0, 0, 0], ["Se", "6c", 0, 0, 0.2487], ["Se", "18h", 0.1648, 0.8352, 0.0833]], "relaxed_in": "r²SCAN+rVV10", "starting_structure": "a calculated one from the Alexandria database"}, "values": {"mean_charges_e": {"Li": 0.91, "Y": 1.96, "Pu": 1.81, "Se": -1.3}, "charges_of_unlike_sites_e": {"Se1": -1.43, "Se2": -1.26}, "mean_basin_volumes_Å3": {"Li": 4.1, "Y": 15.0, "Pu": 19.5, "Se": 36.2}}, "ground_state": {"method": "r²SCAN+rVV10", "program": "our DFT code", "energy_above_hull_meV_per_atom": 40, "magnetic_order": "antiferromagnetic"}, "notes_on_the_results": {"notes": ["The remaining notes are on the crystal's structure and ground state.", "The ground state's moments on plutonium are the spins alone, without the orbital moments that spin–orbit coupling brings. The real moments on plutonium, and their order, may be quite different, or they may vanish."]}, "run_times": {"this_property": ["Our DFT code, r²SCAN+rVV10 single point with Bader charges (30 atoms, 64 k-points, spin-polarised): 4.9 min on 16 vCPUs (Intel Xeon)."]}}